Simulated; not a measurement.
{"formula": "CaIn2SnO6", "space_group": "R3", "property": "surface energy and band edges", "of": {"face": "(0 1 -1 2)", "terminations": ["2 O, with Ca at 0.30 Å beneath it as cut", "O, with O at 0.27 Å and 2 In at 0.47 Å beneath it as cut"]}, "method": {"name": "r²SCAN on a slab", "program": "dft"}, "notes": ["The cut breaks 6.2 In–O (2.11 to 2.15 Å), 3.1 Ca–O (2.26 Å) and 3.1 Sn–O (2.07 Å) bonds per nm², for the two new faces together.", "The slab's two sides differ, so its energy and stress are their means, and any pair of numbers is in the order of the terminations.", "The slab is bare and stoichiometric. A learned potential (PET-OMat) chose its cut.", "The values leave out spin–orbit coupling.", "The remaining notes are on the crystal's structure and ground state.", "The gap of an oxide of Zn, Cd, In or tetravalent Sn in r²SCAN is often half the real one."], "caution": "Some of these results are doubtful; see the notes after them.", "values": {"mean_surface_energy_J_per_m2": null, "ionisation_energy_eV": null, "electron_affinity_eV": null}, "structure": {"cell": {"a": 5.53, "c": 14.744}, "sites": [["Ca", "3a", 0, 0, 0], ["In", "3a", 0, 0, 0.2156], ["In", "3a", 0, 0, 0.7206], ["Sn", "3a", 0, 0, 0.5128], ["O", "9b", 0.0118, 0.3579, 0.7827], ["O", "9b", 0.0635, 0.6897, 0.2755]], "relaxed_in": "r²SCAN", "starting_structure": "a calculated one from the Alexandria database", "slab": {"atoms": 50, "thickness_A": 20.1, "surface_cell": {"a": 5.53, "b": 5.86, "gamma": 90.0}}}, "ground_state": {"method": "r²SCAN", "program": "dft", "energy_above_hull_meV_per_atom": 35, "magnetic_order": "none"}, "notes_on_the_results": {"notes": ["As cut, the slab has an electric field inside, from a polar cut or from charge that passes between its sides, and it wasn't relaxed. Another termination of this face needn't have one. Such a field tilts a slab's levels, and makes its energy depend on its thickness. So its figures are unreliable, and none is given as a value."], "on_the_method": {"known_error": "None applies, since it gives no value."}}, "run_times": {"this_property": ["The learned potential PET-OMat, first guess at the structure, which DFT may not use (10 atoms): 13 s on 4 vCPUs (AMD EPYC).", "The learned potential PET-OMat, screening and relaxations of candidate slabs, 6 runs (at most 128 atoms): from 52 s (1 face) to 4.4 min (14 faces) on 16 vCPUs, summing to 12 min.", "r²SCAN single point, 17 runs: from 11 s (50 atoms, 16 k-points, cell with vacuum) to 10 min (90 atoms, 50 k-points, cell with vacuum) on 16 vCPUs, summing to 22 min.", "r²SCAN single point, 6 runs (10 atoms): from 12 s (80 k-points) to 18 s (96 k-points) on 4 vCPUs, summing to 87 s.", "r²SCAN relaxation in a fixed cell, 2 runs (6 k-points, cell with vacuum): 33 s (40 atoms, 5 steps) and 37 s (60 atoms, 6 steps) on 16 vCPUs (Intel Xeon).", "r²SCAN single point with band energies (60 atoms, 12 k-points, bands at 29 k-points, cell with vacuum): 63 s on 16 vCPUs (AMD EPYC).", "r²SCAN single point with band energies (10 atoms, 4×4×4 k-mesh, bands at 1 k-point): 8 s on 4 vCPUs (AMD EPYC).", "HSE06 single point with band energies (10 atoms, 4×4×4 k-mesh, bands at 1 k-point): 22 s on 16 vCPUs (AMD EPYC).", "HSE06 single point (40 atoms, 6 k-points, cell with vacuum): 63 s on 16 vCPUs (AMD EPYC).", "Together these used 10 vCPU-hours.", "These runs were for 7 cuts of its faces together."]}}